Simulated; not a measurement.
{"formula": "Sr3Al2As4", "space_group": "C2/c", "property": "point defect", "of": {"defect": "Cr on Al's site"}, "method": {"name": "HSE06 supercell at one k-point, with the atoms held where r²SCAN+rVV10 left them after a search in PBEsol, and corrected for its size", "program": "VASP 6.6.1, with our DFT code for the band gap and the permittivities, and pydefect 0.10.1 for the correction", "known_error": "Twelve levels of V to Ni in five semiconductors, none an oxide or halide, lay 0.2 eV too near the valence band on average and up to 0.75."}, "notes": ["Charges from +3 to −3 were calculated, in a supercell of 54 atoms whose images lie 10.4 Å apart. There, at one mean-value k-point, away from Γ, VASP relaxed 39 defect structures with PBEsol, and then, with r²SCAN+rVV10, the best at each charge that the defect held. A relaxation stops, often at its first step in the second functional, once it is predicted to gain under 4 meV more in the first or 8 meV in the second, and that gain is counted. One that runs out of steps may have up to 50 meV left. The size correction (after Kumagai and Oba) uses a static permittivity of 13.6 to 17.4 by axis.", "VASP then ran HSE06 on five of the defect's structures and on the perfect cell, with the atoms held. Those are the states that were stable in r²SCAN or might become so, with any other spin that lay lowest in PBEsol but that neither of the two could hold, and the hybrid hasn't tested any other charge. The valence-band top is the perfect cell's highest level, moved by r²SCAN's step from its k-point to the true top, and the gap of 1.8 eV is HSE06's by our DFT code.", "Where Cr has a partly filled d or f shell, its levels are less sure, since its structures and spins come from semilocal functionals, and a hybrid too can misplace such a shell.", "Only the nearest neighbours are listed, so longer bonds may be left out.", "The remaining notes are on the crystal's structure and ground state.", "The gap in r²SCAN+rVV10 is typically 20 to 30% too narrow, by our tests."], "caution": "Some of these results are doubtful; see the notes after them.", "structure": {"cell": {"a": 13.5, "b": 10.442, "c": 6.806, "beta": 90.48}, "sites": [["Sr", "4e", 0, 0.0982, 0.25], ["Sr", "8f", 0.1221, 0.3704, 0.5381], ["Al", "8f", 0.205, 0.1234, 0.9189], ["As", "8f", 0.116, 0.3245, 0.0245], ["As", "8f", 0.159, 0.0822, 0.5741]], "relaxed_in": "r²SCAN+rVV10", "starting_structure": "a calculated one from the Materials Project"}, "values": {"host_band_gap_eV": 1.78, "stable_charges": [1, 0, -1, -2], "transition_levels": [{"charges": "+1/0", "above_valence_band_eV": 0.07, "below_conduction_band_eV": 1.71}, {"charges": "0/-1", "above_valence_band_eV": 0.51, "below_conduction_band_eV": 1.27}, {"charges": "-1/-2", "above_valence_band_eV": 1.26, "below_conduction_band_eV": 0.52}]}, "ground_state": {"method": "r²SCAN+rVV10", "program": "our DFT code", "energy_above_hull_meV_per_atom": 0, "magnetic_order": "none"}, "notes_on_the_results": {"notes": ["As the Fermi level rises through the gap, the defect's charge goes from +1 to 0, then −1, then −2. (+1/0) lies 0.07 eV above the valence-band top and 1.71 eV below the conduction-band bottom. (0/−1) lies 0.51 eV above the valence-band top and 1.27 eV below the conduction-band bottom. (−1/−2) lies 1.26 eV above the valence-band top and 0.52 eV below the conduction-band bottom.", "Counting from the valence-band top, the study from r²SCAN+rVV10's energies, in the same gap, has (+1/0) at 0.30 eV; (0/−1) at 0.70 eV; (−1/−2) at 1.23 eV.", "At a charge of +1, with two unpaired electrons and 81% of the atoms' spin on one Cr, it has 4 As at 2.41 to 2.45 Å, where Al had 4 As at 2.46 to 2.53 Å. At a charge of 0, with three unpaired electrons and 89% of the atoms' spin on one Cr, it has 4 As at 2.46 to 2.54 Å, where Al had 4 As at 2.46 to 2.53 Å. At a charge of −1, with four unpaired electrons and 94% of the atoms' spin on one Cr, it has 4 As at 2.52 to 2.61 Å and 1 Al at 2.98 Å, where Al had 4 As at 2.46 to 2.53 Å and 1 Al at 3.11 Å. At a charge of −2, with five unpaired electrons and 94% of the atoms' spin on one Cr, it has 4 As at 2.60 to 2.66 Å and 1 Al at 2.86 Å, where Al had 4 As at 2.46 to 2.53 Å.", "In HSE06 some of the charge is in a band at a charge of +3, so that state is left out.", "The level (+1/0) lies so near the valence-band top that the charge +1 may not be stable."]}, "run_times": {"this_property": ["Our DFT code, r²SCAN single point (18 atoms, 24 k-points): 7 s on 4 vCPUs (AMD EPYC).", "Our DFT code, r²SCAN single point (18 atoms, 90 k-points): 14 s on 16 vCPUs (AMD EPYC).", "Our DFT code, r²SCAN single point with band energies (18 atoms, 24 k-points, bands at 64 k-points): 16 s on 16 vCPUs (AMD EPYC).", "Our DFT code, r²SCAN single point with band energies, 2 runs (18 atoms): 12 s (24 k-points, bands at 5 k-points) and 27 s (50 k-points, bands at 4 k-points) on 4 vCPUs (AMD EPYC).", "Our DFT code, HSE06 single point with band energies (18 atoms, 36 k-points, bands at 1 k-point): 2.2 min on 32 vCPUs (AMD EPYC).", "Our DFT code, r²SCAN DFPT Γ-point phonons, permittivity and Born charges with their ground state (18 atoms, 30 k-points, further k-points of its own for the field's response): 7.4 min on 16 vCPUs (Intel Xeon).", "pydefect, finite-size charge corrections, 46 runs: 2 to 3 s each on 4 vCPUs, summing to 1.8 min.", "Its runs, timed or not, include those on the perfect crystal, and the semilocal search for the defect's structures."]}}